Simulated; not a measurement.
{"material": "amorphous SiO₂/largely crystalline HfO₂ with an oxide layer of 75% Ga and 25% Eu", "family": "dipole layers between amorphous silica and largely crystalline hafnia", "design": {"dopant": "Eu", "codopant": "Ga", "share": 75}, "added_cations_1e14_per_cm2": {"Eu": 1.81, "Ga": 5.44}, "method": "Learned potentials made this structure. NEP89 quenched the two films, and PET-MAD relaxed them, and then, with every mass set to 25 u, melted the middle of the stack at 5000 K, held it at 3200 K for 4.5 ps, cooled it to 1400 K in 9 ps and then to 100 K, and relaxed it. r²SCAN in VASP at 420 eV (PAW, Γ point, dipole correction) then relaxed it for up to 12 steps, towards 0.12 eV/Å. Atoms tagged 0 stayed where the potentials put them, and those tagged 2 moved as one body. A threshold shift is the vacuum step of a blank, which is the same stack with a layer of HfO₂, less this stack's. The learned potential is poor for open 4f shells, so it melted Y in place of Eu, and only the DFT relaxation tells the two apart. There Eu is trivalent, with its 4f electrons held in the core, so their levels are left out of the gap. Our DFT code has no PAW file of Eu, Gd or Yb with 4f in the core, so VASP calculated these cells. The undoped ones are our DFT code's.", "check_against_measurements": "This method missed its check: for six elements, differences between mean shifts were 0.32 V off, where 0.25 was allowed and predicting no change gives 0.44. That supports a large change's direction, and not its size. The other quantities are unchecked. No measured shift was compared for Eu. No measured shift was compared for Ga.", "limits": "There is no silicon channel, gate metal or fixed charge, and the layer was put at the interface by hand. The potentials have no explicit long-range electrostatics. PET-MAD's energies favour large dipoles more than r²SCAN's do, so it probably exaggerates differences between layers. The slab's free faces can set its gap. The melt's height is fixed by an assumed volume for each oxide, which the added thickness mostly repeats.", "note": "This is one small glass. Its step scatters from glass to glass by 0.6 to 1.2 V, depending on the layer, so only the mean of many is a prediction. A state's shares are of its weight inside VASP's PAW spheres, and another division would give other shares.", "zero_of_the_shifts": "The blank only adds HfO₂ to HfO₂, which should shift nothing, yet its vacuum step lies 0.26 ± 0.05 V from that of the stack with no layer, for an unknown cause. So the zero of these shifts is unsure by about that much, and those from the blank were mostly more negative than the measured ones. This layer's mean shift is negative from the blank and positive from the stack with no layer, so the calculation doesn't show which way it moves a threshold.", "threshold_shift_of_all_cells_V": {"mean": -0.096, "standard_error": 0.076, "cells": 128, "mean_from_the_stack_with_no_layer": 0.169}, "r2SCAN": {"vacuum_step_hafnia_less_silica_eV": 0.564, "slab_gap_eV": 2.823, "highest_filled_state_shares": {"Si": 0.0, "O": 0.89, "Hf": 0.11, "Ga": 0.0, "Eu": 0.0}, "lowest_empty_state_shares": {"Si": 0.04, "O": 0.43, "Hf": 0.1, "Ga": 0.37, "Eu": 0.06}, "threshold_shift_V": -1.96, "largest_force_left_eV_per_angstrom": 0.116, "dopants": {"Eu": {"effective_coordination_number": 6.32, "oxygen_bond_angstrom": 2.383, "share_of_its_oxygens_on_Si": 0.5, "share_of_its_oxygens_on_Hf": 0.71}, "Ga": {"effective_coordination_number": 4.02, "oxygen_bond_angstrom": 1.878, "share_of_its_oxygens_on_Si": 0.28, "share_of_its_oxygens_on_Hf": 0.56}}, "Si_O_Si_bridges": 43, "oxygens_on_one_Si": 10, "O_O_bonds": 0}, "structure_from_the_learned_potentials": {"cell_angstrom": [10.5, 10.5, 29.0], "elements": "Si O O Si O O O O O O O O O O Si O O O O Si O Si O Si O O O Si O O Si O Si Si O O O O O Si O O Si Si Si Si Si O O O O O O Si Si O O O Si Si Si Si O O O O O O Si Si O O O O Hf O O Hf Hf O O Hf O O O O O Hf Hf O O Hf Hf O O Hf O O O O O Hf O O O Hf Hf Hf O O Hf O O O Hf O O O O O O O O Hf O Hf Hf Hf Hf O O O O O O O O Hf Hf Hf Hf O O O O O O O O Ga O Ga O Eu Ga O Ga Ga O O O Ga Eu O", "tags": "10011111001101001000000010101101100110010001010000011001001111001111100122122122222111111222112121112121222112121222112211221121211122121222111111111111111111111111", "positions_angstrom": [[5.646, 5.048, 9.929], [6.033, 1.217, 6.404], [3.886, 8.082, 8.72], [3.385, 4.574, 11.776], [1.58, 0.814, 12.487], [5.744, 7.82, 13.163], [10.093, 0.7, 9.744], [6.819, 3.928, 10.109], [4.447, 2.524, 8.13], [1.002, 2.716, 5.367], [0.23, 6.88, 12.065], [9.168, 3.16, 9.262], [8.086, 0.843, 8.089], [6.017, 6.315, 10.885], [3.244, 1.565, 8.66], [6.092, 9.52, 7.936], [2.166, 5.533, 11.36], [9.304, 9.105, 8.138], [6.905, 5.936, 6.132], [1.547, 9.244, 5.971], [5.449, 5.414, 8.383], [9.769, 4.477, 8.599], [0.288, 3.91, 7.499], [2.596, 6.413, 6.094], [6.506, 10.323, 12.512], [10.462, 9.365, 5.691], [7.96, 9.831, 10.3], [6.982, 0.121, 7.106], [6.869, 9.829, 14.855], [4.266, 4.374, 10.433], [2.14, 1.703, 5.982], [10.188, 1.569, 14.353], [5.829, 9.344, 13.702], [4.805, 9.402, 8.907], [7.857, 9.764, 6.038], [0.025, 5.371, 9.768], [4.458, 9.81, 14.425], [8.753, 5.523, 7.909], [1.642, 5.239, 5.496], [1.942, 2.05, 11.52], [5.622, 3.816, 6.231], [9.032, 7.354, 6.075], [8.516, 5.862, 6.345], [9.759, 2.161, 10.366], [4.952, 2.414, 6.58], [0.545, 0.316, 13.646], [9.152, 8.893, 6.503], [4.192, 6.049, 6.074], [2.104, 0.169, 5.43], [2.278, 7.878, 5.389], [9.487, 4.816, 5.484], [2.768, 1.695, 10.186], [1.456, 7.649, 9.847], [5.515, 5.344, 6.747], [2.284, 7.912, 8.471], [5.314, 9.386, 10.436], [2.138, 6.531, 7.649], [2.01, 1.713, 7.618], [8.896, 10.335, 9.08], [6.71, 6.821, 12.272], [0.94, 6.344, 10.683], [6.975, 2.608, 11.004], [3.814, 0.082, 8.498], [1.738, 9.137, 7.574], [7.11, 5.5, 13.193], [0.548, 2.755, 11.085], [6.414, 2.762, 12.474], [2.794, 3.154, 12.312], [6.541, 10.318, 10.886], [0.465, 4.179, 5.909], [3.65, 2.209, 5.632], [8.011, 7.677, 11.935], [7.26, 10.12, 23.567], [2.012, 3.109, 23.584], [7.74, 8.041, 19.572], [2.013, 10.114, 23.572], [4.456, 6.606, 23.633], [4.928, 8.349, 18.5], [5.885, 3.11, 22.093], [9.7, 3.113, 23.63], [7.26, 3.117, 23.56], [0.64, 10.115, 22.1], [9.701, 6.616, 23.624], [7.786, 3.585, 14.812], [9.447, 8.76, 19.004], [2.86, 2.173, 18.665], [8.512, 5.994, 19.497], [5.714, 3.987, 13.897], [0.342, 3.011, 15.802], [2.012, 6.616, 23.583], [4.456, 3.104, 23.628], [0.642, 3.116, 22.109], [10.215, 5.144, 18.708], [6.113, 3.138, 20.05], [10.025, 4.864, 21.815], [5.53, 0.476, 16.081], [2.048, 8.362, 21.62], [1.928, 4.821, 18.304], [6.15, 9.438, 19.652], [9.785, 3.898, 17.171], [7.297, 8.364, 21.615], [6.599, 4.897, 19.582], [10.023, 8.366, 21.809], [1.549, 8.993, 17.266], [2.051, 4.867, 21.627], [8.555, 8.365, 23.197], [3.304, 1.357, 23.206], [3.514, 3.541, 17.47], [3.107, 7.58, 19.133], [7.298, 4.872, 21.611], [1.141, 1.57, 19.21], [4.455, 10.107, 23.631], [5.833, 6.737, 20.022], [9.701, 10.115, 23.623], [8.551, 1.364, 23.194], [7.295, 1.365, 21.609], [5.386, 4.581, 15.804], [9.848, 9.92, 12.974], [10.024, 1.368, 21.81], [4.768, 1.358, 21.809], [0.321, 3.232, 19.883], [4.598, 7.183, 16.694], [4.774, 4.861, 21.818], [3.304, 8.356, 23.206], [7.778, 6.456, 15.716], [2.909, 5.689, 19.732], [8.552, 4.864, 23.198], [0.889, 8.35, 19.032], [5.886, 10.11, 22.098], [7.084, 4.755, 17.669], [10.345, 6.739, 17.443], [6.26, 1.317, 10.325], [2.048, 1.369, 21.621], [4.772, 8.358, 21.815], [4.328, 5.043, 12.978], [7.262, 6.616, 23.577], [4.47, 4.864, 18.746], [0.642, 6.615, 22.106], [5.891, 6.611, 22.103], [3.307, 4.858, 23.211], [6.789, 3.129, 16.593], [0.842, 6.486, 19.965], [5.089, 2.215, 17.192], [10.354, 4.6, 14.359], [6.814, 7.695, 17.81], [0.455, 1.339, 17.233], [9.688, 7.106, 14.346], [0.992, 10.176, 19.896], [1.374, 10.114, 14.834], [8.575, 5.311, 14.488], [5.667, 2.066, 14.729], [0.784, 6.157, 13.901], [4.415, 9.809, 17.22], [3.065, 8.421, 15.645], [9.194, 7.586, 16.268], [9.3, 9.359, 16.065], [6.18, 6.237, 16.654], [9.504, 8.145, 12.796], [7.462, 1.264, 16.385], [2.232, 6.91, 14.463], [2.226, 3.349, 15.922], [0.351, 10.147, 16.458], [7.863, 1.27, 14.071], [8.507, 2.094, 11.415]]}, "structure_after_r2SCAN": {"cell_angstrom": [10.5, 10.5, 29.0], "elements": "Si O O Si O O O O O O O O O O Si O O O O Si O Si O Si O O O Si O O Si O Si Si O O O O O Si O O Si Si Si Si Si O O O O O O Si Si O O O Si Si Si Si O O O O O O Si Si O O O O Hf O O Hf Hf O O Hf O O O O O Hf Hf O O Hf Hf O O Hf O O O O O Hf O O O Hf Hf Hf O O Hf O O O Hf O O O O O O O O Hf O Hf Hf Hf Hf O O O O O O O O Hf Hf Hf Hf O O O O O O O O Ga O Ga O Eu Ga O Ga Ga O O O Ga Eu O", "tags": "10011111001101001000000010101101100110010001010000011001001111001111100122122122222111111222112121112121222112121222112211221121211122121222111111111111111111111111", "positions_angstrom": [[5.613, 5.082, 9.95], [6.033, 1.217, 6.404], [3.886, 8.082, 8.72], [3.336, 4.625, 11.792], [1.527, 0.86, 12.524], [5.626, 7.86, 13.182], [10.074, 0.708, 9.752], [6.762, 3.939, 10.137], [4.447, 2.524, 8.13], [1.002, 2.716, 5.367], [0.137, 6.949, 12.044], [9.152, 3.17, 9.258], [8.086, 0.843, 8.089], [5.998, 6.352, 10.895], [3.244, 1.565, 8.66], [6.092, 9.52, 7.936], [2.089, 5.562, 11.412], [9.304, 9.105, 8.138], [6.905, 5.936, 6.132], [1.547, 9.244, 5.971], [5.449, 5.414, 8.383], [9.769, 4.477, 8.599], [0.288, 3.91, 7.499], [2.596, 6.413, 6.094], [6.43, 10.335, 12.551], [10.462, 9.365, 5.691], [7.932, 9.856, 10.311], [6.982, 0.121, 7.106], [6.699, 9.864, 14.927], [4.197, 4.464, 10.425], [2.14, 1.703, 5.982], [10.137, 1.672, 14.396], [5.695, 9.382, 13.744], [4.805, 9.402, 8.907], [7.857, 9.764, 6.038], [0.015, 5.387, 9.76], [4.312, 9.884, 14.42], [8.753, 5.523, 7.909], [1.642, 5.239, 5.496], [1.922, 2.065, 11.527], [5.622, 3.816, 6.231], [9.032, 7.354, 6.075], [8.516, 5.862, 6.345], [9.73, 2.172, 10.375], [4.952, 2.414, 6.58], [0.472, 0.406, 13.697], [9.152, 8.893, 6.503], [4.192, 6.049, 6.074], [2.104, 0.169, 5.43], [2.278, 7.878, 5.389], [9.487, 4.816, 5.484], [2.743, 1.692, 10.182], [1.451, 7.659, 9.842], [5.515, 5.344, 6.747], [2.284, 7.912, 8.471], [5.304, 9.396, 10.435], [2.138, 6.531, 7.649], [2.01, 1.713, 7.618], [8.882, 10.334, 9.094], [6.634, 6.876, 12.313], [0.889, 6.382, 10.704], [6.936, 2.629, 11.052], [3.814, 0.082, 8.498], [1.738, 9.137, 7.574], [7.045, 5.563, 13.231], [0.531, 2.769, 11.07], [6.398, 2.806, 12.524], [2.781, 3.178, 12.296], [6.515, 10.33, 10.93], [0.465, 4.179, 5.909], [3.65, 2.209, 5.632], [7.911, 7.782, 12.003], [6.966, 10.291, 23.607], [1.718, 3.28, 23.624], [7.561, 8.175, 19.632], [1.718, 10.285, 23.612], [4.162, 6.777, 23.673], [4.763, 8.433, 18.54], [5.59, 3.28, 22.133], [9.406, 3.284, 23.67], [6.966, 3.287, 23.6], [0.345, 10.285, 22.14], [9.407, 6.787, 23.664], [7.669, 3.637, 14.902], [9.256, 8.84, 18.981], [2.641, 2.253, 18.827], [8.304, 6.124, 19.542], [5.648, 4.035, 13.93], [0.196, 3.114, 15.899], [1.718, 6.787, 23.623], [4.162, 3.275, 23.668], [0.348, 3.286, 22.149], [10.015, 5.277, 18.77], [5.839, 3.3, 20.091], [9.731, 5.035, 21.855], [5.34, 0.583, 16.099], [1.754, 8.533, 21.66], [1.712, 4.912, 18.429], [5.974, 9.553, 19.628], [9.625, 4.042, 17.214], [7.002, 8.534, 21.655], [6.361, 5.046, 19.638], [9.729, 8.536, 21.849], [1.381, 9.147, 17.381], [1.757, 5.037, 21.667], [8.26, 8.535, 23.237], [3.01, 1.528, 23.246], [3.298, 3.609, 17.65], [2.9, 7.701, 19.163], [7.004, 5.043, 21.651], [0.894, 1.712, 19.349], [4.161, 10.277, 23.671], [5.594, 6.888, 20.068], [9.407, 10.285, 23.663], [8.257, 1.535, 23.234], [7.001, 1.536, 21.649], [5.328, 4.706, 15.787], [9.773, 10.011, 13.012], [9.73, 1.538, 21.85], [4.474, 1.528, 21.849], [0.057, 3.387, 19.938], [4.466, 7.256, 16.753], [4.48, 5.031, 21.858], [3.01, 8.527, 23.246], [7.682, 6.552, 15.78], [2.682, 5.837, 19.82], [8.258, 5.035, 23.238], [0.715, 8.499, 19.133], [5.592, 10.281, 22.138], [6.892, 4.83, 17.744], [10.225, 6.846, 17.493], [6.228, 1.332, 10.369], [1.754, 1.54, 21.661], [4.478, 8.529, 21.855], [4.291, 5.096, 12.974], [6.967, 6.786, 23.617], [4.234, 5.002, 18.821], [0.348, 6.786, 22.146], [5.596, 6.781, 22.143], [3.013, 5.028, 23.251], [6.592, 3.223, 16.658], [0.618, 6.633, 20.024], [4.862, 2.335, 17.198], [10.235, 4.649, 14.407], [6.661, 7.773, 17.88], [0.266, 1.478, 17.32], [9.613, 7.188, 14.39], [0.676, 10.326, 19.971], [1.269, 10.211, 14.908], [8.466, 5.369, 14.579], [5.502, 2.164, 14.755], [0.676, 6.197, 13.948], [4.269, 9.894, 17.238], [2.891, 8.498, 15.704], [9.069, 7.72, 16.346], [9.177, 9.493, 16.023], [6.061, 6.327, 16.7], [9.437, 8.216, 12.84], [7.242, 1.336, 16.45], [2.154, 6.931, 14.451], [2.058, 3.457, 16.075], [0.204, 10.283, 16.539], [7.802, 1.271, 14.179], [8.476, 2.113, 11.409]]}, "run_times": ["melt and quench of 2 cells with the learned potential PET-MAD, 64 runs (164 atoms): 3,142 to 5,667 s each on 4 vCPUs (AMD EPYC).", "r²SCAN relaxation in VASP, 128 runs (164 atoms): 1,102 to 7,473 s each on 16 vCPUs (AMD EPYC, Intel Xeon).", "HSE06 single point in VASP, 4 runs (164 atoms): 1,458 to 1,995 s each on 16 vCPUs (AMD EPYC, Intel Xeon)."]}